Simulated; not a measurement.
{"formula": "ScRhIr6", "space_group": "Fm-3m", "property": "band gap", "method": {"name": "HSE06, without phonons or spin–orbit coupling", "program": "dft", "known_error": "In our tests HSE06 closed several narrow gaps, of up to 0.3 eV, and an optical one of 0.75 eV. A zero can also be false where the real crystal has a lower symmetry."}, "values": {"band_gap_eV": 0.0, "band_gap_with_spin_orbit_eV": null}, "structure": {"cell": {"a": 7.741}, "sites": [["Sc", "4a", 0, 0, 0], ["Rh", "4b", 0.5, 0.5, 0.5], ["Ir", "24d", 0, 0.25, 0.25]], "relaxed_in": "r²SCAN", "starting_structure": "a calculated one from the Open Quantum Materials Database"}, "ground_state": {"method": "r²SCAN", "program": "dft", "energy_above_hull_meV_per_atom": 17, "band_gap_eV": 0.0, "band_gap_with_spin_orbit_eV": 0.0, "magnetic_order": "none"}, "notes_on_the_results": {"notes": ["HSE06 with spin–orbit coupling wasn't run, since so plain a metal would have no gap with it either."]}, "run_times": {"this_property": ["HSE06 single point with band energies (8 atoms, 5×5×5 k-mesh, bands at 7 k-points): 90 s on 16 vCPUs (AMD EPYC)."]}}